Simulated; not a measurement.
{"formula": "Sc5Ni2PtIn2", "space_group": "P4/mbm", "property": "plasma frequency and Fermi velocity", "method": {"name": "r²SCAN", "program": "The DFT code and BoltzTraP2 26.3.1", "known_error": "In our tests on 28 metals, its plasma frequencies missed the measured ones by 13% in the median and were mostly too high, most of all in the magnets Fe and FeSn, at 1.7 and 2.6 times the measured."}, "notes": ["BoltzTraP2 interpolated the bands from 2565 irreducible k-points. The sums over the Fermi surface are at 300 K, without spin–orbit coupling. The plasma frequency is Drude's, unscreened. All electrons are taken to have one mean free path λ, which isn't calculated. Correlations that make electrons heavier are left out."], "structure": {"cell": {"a": 10.862, "c": 3.261}, "sites": [["Sc", "2c", 0, 0.5, 0.5], ["Sc", "8j", 0.0689, 0.1996, 0.5], ["Ni", "4g", 0.3688, 0.8688, 0], ["Pt", "2a", 0, 0, 0], ["In", "4g", 0.1739, 0.6739, 0]], "relaxed_in": "r²SCAN", "starting_structure": "a calculated one from the Alexandria database"}, "values": {"plasma_frequency_eV": 2.9, "rms_fermi_velocity_1e5_m_per_s": 3.09, "resistivity_times_mean_free_path_1e-16_ohm_m2": 20.1, "lowest_plasma_frequency_eV": 2.64, "highest_plasma_frequency_eV": 3.36, "resistivity_times_mean_free_path_along_best_axis_1e-16_ohm_m2": 17.4, "resistivity_times_mean_free_path_along_worst_axis_1e-16_ohm_m2": 21.8}, "ground_state": {"method": "r²SCAN", "program": "dft", "energy_above_hull_meV_per_atom": 63, "magnetic_order": "none"}, "notes_on_the_results": {"notes": ["The plasma frequency is 2.64 eV in the ab plane and 3.36 along c, with a root mean square of 2.90. On their own k-mesh, these sums have 0.65 states per eV and atom at the Fermi level.", "The resistivity times λ is 21.8 × 10⁻¹⁶ Ω m² in the ab plane and 17.4 along c, with a harmonic mean of 20.1."]}, "run_times": {"this_property": ["r²SCAN single point with band energies, 15 runs (20 atoms, 108 k-points): from 18 s (bands at 33 k-points) to 2.2 min (bands at 320 k-points) on 16 vCPUs, summing to 19 min.", "BoltzTraP2, band interpolation and Boltzmann transport, 6 runs (20 atoms, 12 bands): from 3 s (33 irreducible k-points) to 48 s (2,565 irreducible k-points) on 4 vCPUs (Intel Xeon), summing to 70 s.", "Together these used 5.2 vCPU-hours."]}}